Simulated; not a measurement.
{"step": "Ru(CH2CHCHCH)(CO)3* → Ru(CO)3* + CH2CHCHCH*", "face": "Ru(0001)", "about": "Part of a network of reactions for the thermal atomic layer deposition of Ru on itself. The slab was cut from the crystal at rev-vdW-DF2's lattice (a = 2.711, c = 4.276 Å), and is 6.4 Å thick, with its lowest 50% of atoms held. In rev-vdW-DF2's tests of this slab with Cl, CO and an adatom, a finer k-mesh than the energies' moved an energy of adsorption by up to 0.01 eV (0.5%), a wider cell (where the site was the same) by 0.01 eV (0.6%), and more held layers by 0.07 eV (3.3%), where the percentages are of those energies' mean size.", "method": "Plane-wave PAW DFT in our DFT code. rev-vdW-DF2 made the structures and vibrations, from starts that learned potentials proposed, and r²SCAN+rVV10, optB88-vdW and RPBE are single points on those structures. optB88-vdW is close kin to rev-vdW-DF2, so their agreement shows little, and RPBE has no dispersion, so it binds large fragments too weakly. A star marks what is adsorbed. Each fragment is alone in its cell on a clean face, where a film that grows is crowded and rough. Energies are electronic, with no zero-point energy unless they say so. The slab is Ru100, with its lowest 50 atoms held, in a cell of 1.59 nm² by 25 Å, with a dipole correction. Its k-mesh is 2×2 shifted for structures and 3×3 shifted for energies, which are extrapolated from a Gaussian smearing of 0.2 eV. Each energy had a search for lower electronic states. rev-vdW-DF2's also tested for a magnet, and the other methods have spin only where it found one. Wavenumbers are with the slab held still, so by the reduced mass the stretch of a bond to one of its atoms is too low, by up to about half where that atom is much the lighter. Reactants and products are each at their lowest found, and apart, from runs that aren't among those timed here. Atoms count as bonded within 1.22 times the sum of their covalent radii plus 0.1 Å, and hollows of different stacking aren't told apart.", "search": "The learned potential PET-MAD began 32 scans, and refined the lowest, which it also tried at 24 other places. Another learned potential climbed from 32 copies of the lowest tops. A second search began from a low pose of Ru(CH2CHCHCH)(CO)3* that DFT had relaxed. DFT tried 4 of the lowest paths, and a lower one may exist. Moves between sites and conformers are taken to be faster than the step. One calculator jumped between all these structures, which is the likely cause of any warning on its trajectory's energy.", "known_errors": ["Against 15 barriers of small molecules on Ru, Rh, Ir and NiAl, derived from measurements (three are those of functionals that match molecular beams, one of them RPBE), the mean absolute error was 0.41 eV (46% of the mean size) in rev-vdW-DF2, 0.50 (55%) in r²SCAN+rVV10, 0.35 (39%) in optB88-vdW and 0.16 (18%) in RPBE. On average rev-vdW-DF2 put the 7 from the gas 0.56 eV (77%) too low, the 5 splittings on the surface 0.29 eV (31%) too low and the 3 recombinations 0.28 eV (22%) too high. In rev-vdW-DF2, 29 differences between them of over 0.2 eV (0.87 on average) were 58% off, and 86% had the right sign. So rev-vdW-DF2 missed our pass mark (0.2 eV and 25%, with differences under 50% off and 85% right in sign). RPBE met it. Trends between faces are barely tested. No measured case had a halogen, a precursor or a large ligand, or was on Mo or a silicide.", "In all 26 whole reactions that were checked against tabulated enthalpies (of metal halides, carbonyls and RuO₄), all four methods put the way from the gaseous precursor to the film too far uphill, by a mean 1.6 to 1.9 eV a molecule (47% to 57% of the mean size). Their spread doesn't show this error, and how it's shared among the steps is unknown.", "A random 162 steps were searched again on PET-MAD alone, about three times as hard and from another seed. In rev-vdW-DF2 its top was over 0.1 eV lower (about 14% of a typical barrier) in 24, and that much higher in 11. Only 10 of the lower ones were converged saddles that lead to the products, and those were at most 0.5 eV lower.", "As a test of the program alone, VASP made r²SCAN+rVV10 single points on the same structures for 1099 steps of smaller fragments without spin. Its barriers differed from our DFT code's by a mean 0.004 eV (0.6% of their mean size), and by at most 0.03."], "outcome": "The top is a saddle that was converged on DFT's forces, with a negative curvature along its mode. DFT relaxations from its two sides gave the structures before and after it. Those could stop at 0.05 eV/Å, so either may be a shelf and no true minimum.", "top_above_the_reactants_eV": {"rev-vdW-DF2": 0.56, "r²SCAN+rVV10": 0.67, "optB88-vdW": 0.49, "RPBE": 0.18, "range": "0.49 eV, 103% of their mean size (0.18 eV without RPBE)"}, "reaction_energy_eV": {"rev-vdW-DF2": -0.12, "r²SCAN+rVV10": -0.13, "optB88-vdW": -0.06, "RPBE": -0.17, "range": "0.11 eV, 92% of their mean size (0.07 eV without RPBE)", "signs": "agree"}, "rates": {"about": "By transition-state theory, at kT/h over the highest in free energy of the top and the two sides, with no tunnelling, diffusion or count of equivalent paths. Where two fragments meet, a constant is per site, and is to be multiplied by both coverages. The adsorbate's atoms vibrate harmonically on a rigid slab, with imaginary modes and those under 50 cm⁻¹ raised to that, which understates the entropy of what is loosely bound.", "°C": [200, 300, 400], "forward": {"rev-vdW-DF2_zero_point_change_to_the_top_eV": 0.03, "rev-vdW-DF2_prefactor_over_the_top_at_300_°C_per_s": "9.5e+13", "log10_rate_constant_per_s": {"rev-vdW-DF2": [7.6, 8.8, 9.6], "r²SCAN+rVV10": [6.5, 7.8, 8.7], "optB88-vdW": [8.3, 9.4, 10.1], "RPBE": [11.7, 12.1, 12.4], "range": [5.2, 4.3, 3.7], "range_without_RPBE": [1.8, 1.6, 1.4]}}, "backward": {"rev-vdW-DF2_zero_point_change_to_the_top_eV": 0.04, "rev-vdW-DF2_prefactor_over_the_top_at_300_°C_per_s": "5.1e+13", "log10_rate_constant_per_s": {"rev-vdW-DF2": [6.1, 7.4, 8.4], "r²SCAN+rVV10": [4.8, 6.3, 7.5], "optB88-vdW": [7.4, 8.5, 9.3], "RPBE": [9.5, 10.2, 10.8], "range": [4.7, 3.9, 3.3], "range_without_RPBE": [2.6, 2.2, 1.8]}}}, "in_rev-vdW-DF2": {"apart": {"Ru(CH2CHCHCH)(CO)3*": "Ru to 3 Ru; C to 3 Ru (×2); H to 1 Ru; C to 1 Ru (×3)", "Ru(CO)3*": "Ru to 3 Ru; C to 3 Ru; C to 1 Ru (×2)", "CH2CHCHCH*": "C to 3 Ru; H to 1 Ru; C to 1 Ru (×3)"}, "along_the_path": {"before": {"eV_against_the_top_on_the_structures_mesh": -0.07, "parting_Ru1–C2_Å": 2.28, "bonded": "Ru to 3 Ru; C to 3 Ru; H to 1 Ru; C to 1 Ru (×4)"}, "top": {"eV_against_the_top_on_the_structures_mesh": 0.0, "parting_Ru1–C2_Å": 2.83, "bonded": "Ru to 3 Ru; C to 3 Ru; C to 1 Ru (×4)"}, "after": {"eV_against_the_top_on_the_structures_mesh": -0.08, "parting_Ru1–C2_Å": 3.64, "bonded": "Ru to 3 Ru; C to 3 Ru; C to 1 Ru (×4)"}}, "at_the_top": {"bonds_to_the_slab_Å": {"Ru1–Ru(s)": [2.66, 2.73, 2.76], "C2–Ru(s)": [2.05, 2.25, 2.3], "C4–Ru(s)": [2.19], "C6–Ru(s)": [2.37], "C8–Ru(s)": [2.2], "C15–Ru(s)": [2.08]}, "own_bonds_Å": {"C2–H3": 1.15, "C2–C4": 1.44, "C4–C6": 1.46, "C6–C8": 1.42, "Ru1–C11": 1.87, "C11–O12": 1.16, "Ru1–C13": 1.9, "C13–O14": 1.16, "Ru1–C15": 1.99, "C15–O16": 1.19}, "bader_charge_e": -0.78, "bader_charges_e": {"Ru1": 0.53, "C2": -0.4, "C4": -0.09, "C6": -0.09, "C8": -0.14, "C11": 0.92, "O12": -1.11, "C13": 0.89, "O14": -1.1, "C15": 0.72, "O16": -1.11}, "work_function_eV": {"clean": 5.29, "with_it": 5.33}, "d_band_centre_of_the_bonded_atoms_when_clean_eV": -1.46, "largest_move_of_a_slab_atom_Å": 0.09, "wavenumbers_cm-1": "31i 28 46 50 65 85 86 94 139 149 197 218 284 311 357 368 385 388 417 435 453 465 479 494 496 547 625 716 766 828 853 881 926 1039 1092 1177 1207 1342 1365 1419 1739 1939 1980 2476 2978 2990 3020 3079", "structure_Å": "Ru1 0.00 0.00 2.23; C2 2.74 -0.07 1.54; H3 2.81 1.00 1.95; C4 3.75 -0.91 2.14; H5 4.51 -0.45 2.79; C6 3.67 -2.36 2.19; H7 4.60 -2.85 2.50; C8 2.49 -3.15 2.24; H9 1.54 -2.66 2.48; H10 2.59 -4.16 2.65; C11 -1.66 -0.11 3.08; O12 -2.68 -0.17 3.63; C13 0.86 -0.35 3.88; O14 1.39 -0.56 4.89; C15 0.06 1.99 2.13; O16 0.03 2.94 2.85; Ru(s) -1.22 -0.75 -0.01; Ru(s) 0.16 1.67 0.07; Ru(s) 1.51 -0.72 0.03; Ru(s) 2.91 1.65 0.02; Ru(s) 4.27 -0.73 0.02; Ru(s) 2.89 -3.11 0.09"}}, "notes": ["Whatever has over nine atoms other than H is in a wider cell than the rest. Each energy is taken against its own cell's clean slab."], "doubts": ["Some of these results are doubtful; see the notes after them."], "notes_on_the_results": {"doubts": ["Ru(CH2CHCHCH)(CO)3* has a ligand that touches its Ru only by another atom than the usual C, which is 2.66 Å away.", "Ru(CO)3* has a ligand that touches its Ru only by another atom than the usual C, which is 2.60 Å away."]}, "run_times": ["a search for a fragment's poses with the learned potential PET-MAD (116 atoms): 1,524 s on 16 vCPUs (AMD EPYC).", "a search for a step's saddles with the learned potential PET-MAD, 2 runs (116 atoms): 2,579 to 2,795 s each on 16 vCPUs (AMD EPYC, Intel Xeon).", "rev-vdW-DF2 search for a saddle and its ends in our DFT code, with the learned potential PET-MAD choosing the steps, 3 runs (116 atoms): 1,621 to 2,539 s each on 16 vCPUs (AMD EPYC).", "rev-vdW-DF2 relaxation of a slab in our DFT code (100 atoms): 82 s on 16 vCPUs (AMD EPYC).", "rev-vdW-DF2 single point on a slab in our DFT code, with a search for lower electronic states, 3 runs (100 to 116 atoms): 47 to 1,503 s each on 16 vCPUs (AMD EPYC).", "r²SCAN+rVV10 single point on a slab in our DFT code, with a search for lower electronic states, 2 runs (100 to 116 atoms): 266 to 677 s each on 16 vCPUs (AMD EPYC).", "optB88-vdW single point on a slab in our DFT code, with a search for lower electronic states, 2 runs (100 to 116 atoms): 78 to 187 s each on 16 vCPUs (AMD EPYC).", "RPBE single point on a slab in our DFT code, with a search for lower electronic states, 2 runs (100 to 116 atoms): 54 to 142 s each on 16 vCPUs (AMD EPYC).", "searches for saddles and their ends with a learned potential, and not DFT (116 atoms): 15 s on one shared H100.", "rev-vdW-DF2 force constants of an adsorbate by finite differences in our DFT code, 3 runs (116 atoms): 1,545 to 1,734 s each on 16 vCPUs (AMD EPYC)."]}